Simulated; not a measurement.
{"formula": "ZrMn5Al", "space_group": "Pnma", "property": "magnetic ground state among collinear orders", "method": {"name": "r²SCAN", "program": "dft", "known_error": "On metals of V to Ni other than oxides and halides in our tests, it told rightly whether a magnet has a net moment or is an antiferromagnet in 82 of 96, made strong magnets' net moments 14% too large on average, and gave moments to 13 of 22 that have no magnetic order. Its competing phases and elements may have used any of our builds. Put on one zero, their energies agreed within 0.13 meV per atom in nine of ten, but about one magnetic run in fifty ended in another state."}, "notes": ["The moments are spins alone, and a site's is that within a sphere whose radius is about 0.4 of its atom's shortest bond.", "A label such as Mn1 counts that element's sites, in the structure's order.", "Moments that are too large can reverse the polarisation's sign, as they do in iron.", "In our tests r²SCAN made most magnetic metals' net moments too large, a few by over half. A weak moment can be several times too large, and even a large one may not be real.", "r²SCAN's large moments on Mn made several metals' volumes over 5% too large in our tests."], "caution": "Some of these results are doubtful; see the notes after them.", "structure": {"cell": {"a": 8.005, "b": 5.003, "c": 10.467}, "sites": [["Zr", "4c", 0.2377, 0.25, 0.076], ["Mn", "4c", 0.0949, 0.25, 0.5145], ["Mn", "4c", 0.1931, 0.25, 0.7549], ["Mn", "4c", 0.4492, 0.25, 0.5915], ["Mn", "8d", 0.0628, 0.0046, 0.3157], ["Al", "4c", 0.3665, 0.25, 0.3511]], "relaxed_in": "r²SCAN", "starting_structure": "a calculated one from the Alexandria database"}, "values": {"magnetic_order": "ferrimagnetic", "kind_of_order_is_decided_in_this_method": true, "net_moment_μB_per_formula_unit": 2.06, "magnetisation_T": 0.23, "site_moments_μB": {"Zr": -0.29, "Mn1": -3.26, "Mn2": -3.06, "Mn3": 3.39, "Mn4": 2.7, "Al": -0.04}, "spin_polarisation_at_fermi_level_percent": -18, "list_of_orders": [{"order": "spins opposed in none of the Mn4–Mn4 pairs at 2.41 Å, all of the Mn2–Mn4 pairs at 2.42 Å, all at 2.53 Å, all of the Mn1–Mn4 pairs at 2.56 Å and none of the Mn2–Mn3 pairs at 2.61 Å", "energy_meV_per_magnetic_atom": 0}, {"order": "the ground state's order (spins opposed in none of the Mn4–Mn4 pairs at 2.41 Å, all of the Mn2–Mn4 pairs at 2.42 Å, all at 2.53 Å, all of the Mn1–Mn4 pairs at 2.56 Å and all of the Mn2–Mn3 pairs at 2.61 Å)", "energy_meV_per_magnetic_atom": 2.9}, {"order": "spins opposed in none of the Mn4–Mn4 pairs at 2.41 Å, all of the Mn2–Mn4 pairs at 2.42 Å, none at 2.53 Å, all of the Mn1–Mn4 pairs at 2.56 Å and all of the Mn2–Mn3 pairs at 2.61 Å", "energy_meV_per_magnetic_atom": 45}, {"order": "spins opposed in all of the Mn4–Mn4 pairs at 2.41 Å, half of the Mn2–Mn4 pairs at 2.42 Å, half at 2.53 Å, half of the Mn1–Mn4 pairs at 2.56 Å and all of the Mn2–Mn3 pairs at 2.61 Å", "energy_meV_per_magnetic_atom": 57}]}, "ground_state": {"method": "r²SCAN", "program": "dft", "energy_above_hull_meV_per_atom": 83}, "notes_on_the_results": {"notes": ["By their coarse meshes of k-points, the list's energies can be several meV off.", "The polarisation is averaged over about 0.1 eV, and is negative since it favours the minority spin.", "Spins are opposed in all of the Mn2–Mn4 pairs at 2.42 Å and in all of the Mn1–Mn4 pairs at 2.43 Å.", "This is the lowest state found from 89 collinear starts. The list's distances and energies, per Mn, are from rougher runs with fewer k-points, on the structure relaxed from parallel spins. With the two compared states relaxed and with the full k-points, this state lies 19.0 meV per Mn below the state that parallel spins led to. The order that is lowest in the list ends 19.0 meV per Mn above this one. Some spins of a parallel start turned over by themselves, so there is no relaxed parallel state to compare with. The list leaves out further states, from +54 up.", "By our own fit to the orders' energies, the couplings compete. So a non-collinear order, which this search leaves out, may be lower.", "This order ends lower than in the list, after a relaxation that strains the crystal by up to 1.5% and shifts atoms by up to 0.15 Å."]}}